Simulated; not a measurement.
{"formula": "MgPdPt2O6", "space_group": "Cmmm", "property": "Seebeck coefficient against doping and temperature", "of": {"carriers": "electrons"}, "method": {"name": "Boltzmann equation at a constant relaxation time, on HSE06's bands with spin–orbit coupling, as our own script fitted them to its levels and r²SCAN's", "program": "The DFT code and BoltzTraP2 26.3.1", "known_error": "In our tests on 16 doped crystals with gaps under 1 eV in r²SCAN, it missed 66 measured coefficients by 20 μV/K in the median, and nine in ten by under 70."}, "notes": ["BoltzTraP2 interpolated the bands from 472 k-points that symmetry leaves distinct, and misses further points near the edges by about 1 meV.", "Each mass is that of one parabolic band with as many electrons and the same conductivity or Seebeck coefficient.", "The values without an axis are for grains of all orientations side by side.", "While one sign of carrier conducts, the coefficient depends on how the relaxation time changes with energy, and not on its length. The second set of values has scattering in proportion to the density of states, which in doped crystals missed measurements by more, nearly always falling short, and sometimes had the wrong sign.", "Doping only moves the Fermi level in the static crystal's bands, which is crude at 10²¹ per cm³. Phonon drag and polarons are left out, and whether the crystal can be so doped or so heated isn't calculated."], "caution": "Some of these results are doubtful; see the notes after them.", "structure": {"cell": {"a": 7.079, "b": 9.92, "c": 3.17}, "sites": [["Mg", "2a", 0, 0, 0], ["Pd", "2b", 0.5, 0, 0], ["Pt", "4f", 0.25, 0.25, 0.5], ["O", "4j", 0, 0.1482, 0.5], ["O", "8p", 0.2125, 0.3723, 0]], "relaxed_in": "r²SCAN", "starting_structure": "a calculated one from the Open Quantum Materials Database"}, "values": {"net_doping_per_cm3": [1e+18, 1e+19, 1e+20, 1e+21], "seebeck_coefficient_microvolt_per_K": {"300 K": [-623, -425, -234, -106], "600 K": [-743, -545, -350, -179], "900 K": [-804, -606, -409, -220]}, "seebeck_coefficient_with_scattering_by_density_of_states_microvolt_per_K": {"300 K": [-567, -369, -177, -42], "600 K": [-670, -472, -278, -129], "900 K": [-746, -547, -352, -182]}, "seebeck_coefficient_by_axis_microvolt_per_K": {"a": {"300 K": [-609, -411, -219, -77], "600 K": [-705, -506, -311, -137], "900 K": [-761, -563, -366, -180]}, "b": {"300 K": [-669, -471, -278, -122], "600 K": [-766, -567, -370, -178], "900 K": [-802, -604, -405, -207]}, "c": {"300 K": [-612, -415, -223, -112], "600 K": [-754, -556, -363, -203], "900 K": [-827, -629, -432, -245]}}, "conductivity_over_relaxation_time_1e18_per_ohm_m_s": {"300 K": [0.011, 0.11, 1.1, 10], "600 K": [0.011, 0.11, 1.1, 10], "900 K": [0.01, 0.1, 1.0, 10]}, "conductivity_over_relaxation_time_by_axis_1e18_per_ohm_m_s": {"a": {"300 K": [0.012, 0.12, 1.2, 8.5], "600 K": [0.0091, 0.091, 0.89, 7.2], "900 K": [0.0073, 0.073, 0.72, 6.4]}, "b": {"300 K": [0.0071, 0.071, 0.75, 10], "600 K": [0.0089, 0.09, 0.91, 9.8], "900 K": [0.0092, 0.092, 0.92, 9.3]}, "c": {"300 K": [0.015, 0.15, 1.5, 12], "600 K": [0.014, 0.14, 1.4, 13], "900 K": [0.015, 0.15, 1.5, 15]}}, "fermi_level_above_the_conduction_band_bottom_eV": {"300 K": [-0.12, -0.06, 0.0, 0.11], "600 K": [-0.31, -0.19, -0.06, 0.08], "900 K": [-0.52, -0.34, -0.16, 0.05]}, "conductivity_mass_in_electron_masses": {"300 K": [2.5, 2.5, 2.5, 2.8], "600 K": [2.7, 2.7, 2.7, 2.8], "900 K": [2.7, 2.7, 2.7, 2.7]}, "seebeck_mass_in_electron_masses": {"300 K": [2.7, 2.7, 2.8, 3.8], "600 K": [3.5, 3.5, 3.5, 4.0], "900 K": [3.7, 3.7, 3.7, 3.8]}, "highest_power_factor_over_relaxation_time_1e10_W_per_m_K2_s": {"300 K": 11, "600 K": 33, "900 K": 50}, "doping_at_that_power_factor_per_cm3": {"300 K": 1e+21, "600 K": 1e+21, "900 K": 1e+21}, "seebeck_coefficient_at_that_power_factor_microvolt_per_K": {"300 K": -106, "600 K": -179, "900 K": -220}, "gap_of_these_bands_eV": 2.18}, "ground_state": {"method": "r²SCAN", "program": "dft", "energy_above_hull_meV_per_atom": 0, "magnetic_order": "none"}, "notes_on_the_results": {"notes": ["The bands are r²SCAN's, corrected by a fit to HSE06's own levels at 58 k-points. Near the edges the fit misses a point that is left out of it by about 7 meV, on average.", "The bands have a gap of 2.18 eV, against a gap of 0.99 eV in r²SCAN with spin–orbit coupling.", "Within 0.3 eV of their bottom, the conduction bands have minima at the zone-boundary point k = (0, 1, 0.5) (one valley), at the zone-boundary point k = (0, 0, 0.5) (one valley, 0.20 eV higher) and at a point near k = (0.08, 1, 0.37) (2 valleys, 0.29 eV higher). Here k is in the reciprocal axes of the conventional cell. Valleys with a barrier of under 15 meV between them count as one.", "The highest power factor is sought among the dopings of 10¹⁷ to 10²¹ per cm³ that give the coefficient the carriers' own sign, and leave the Fermi level within 0.5 eV of the gap. At 300, 600 and 900 K it is still rising at one of those limits.", "The remaining notes are on the crystal's structure and ground state.", "In our tests on compounds of Rh, Ir, Pd, Pt or Au with oxygen or a halogen, so narrow a gap in r²SCAN was typically 45 to 65% narrower than HSE06's, which may itself be too wide."]}, "run_times": {"this_property": ["r²SCAN+SOC single point with band energies, 8 runs (10 atoms, 150 k-points): from 7 s (bands at 4 k-points) to 21 s (bands at 127 k-points) on 16 vCPUs (AMD EPYC), summing to 1.9 min.", "Gaussian-process model of a hybrid's correction to the bands, 4 runs: 1 to 2 s each on 4 vCPUs (AMD EPYC), summing to 6 s.", "HSE06+SOC single point with band energies, 3 runs (10 atoms, 54 k-points, light settings): from 36 s (bands at 12 k-points) to 60 s (bands at 18 k-points) on 16 vCPUs (AMD EPYC), summing to 2.5 min.", "BoltzTraP2, band interpolation and Boltzmann transport (10 atoms, 5 bands, 472 irreducible k-points): 6 s on 4 vCPUs (AMD EPYC).", "BoltzTraP2, band interpolation and search for valleys (10 atoms, 5 bands, 472 irreducible k-points): 4 s on 4 vCPUs (AMD EPYC).", "Together these used 71 vCPU-minutes."]}}